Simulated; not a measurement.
{"formula": "Hf0.5Ti0.5S3", "space_group": "P2_1/m", "property": "random alloy", "of": {"alloy": "Hf1-xTixS3", "x": 0.5}, "method": {"name": "r²SCAN+rVV10 on a special quasirandom cell of 120 atoms, at 0 K and without the entropy of mixing; the gap is HSE06's without spin–orbit coupling, self-consistent on one k-point, plus what a dense mesh adds in the end members, and with degenerate band edges averaged", "program": "The DFT code, and icet 4.0 for the arrangement", "known_error": "In our tests on 150 semiconductors to which it gave 1 to 4 eV, HSE06 missed the measured gap by 0.3 eV on average, and was up to about 1 eV too narrow in ionic ones; in 15 alloys, mostly of tetrahedral semiconductors, its bowing was 0.2 eV off on average."}, "notes": ["A point with no name holds a band edge of an end member, and in the alloy may lie on a valley's slope.", "The distances are means over each shared site's 8 nearest atoms.", "The formation energy is relative to hcp Hf, ω-Ti (lower in r²SCAN+rVV10 than its usual form) and orthorhombic S₈.", "Coordinates of k are in the reciprocal axes of the conventional cell."], "caution": "Some of these results are doubtful; see the notes after them.", "values": {"band_gap_eV": 1.47, "band_gap_with_spin_orbit_eV": 1.46, "gap_type": null, "valence_top_at": "Γ", "conduction_bottom_at": "zone-boundary point k = (0, 0, 0.5)", "least_direct_gap_eV": 1.5, "gaps_to_the_conduction_edge_at_other_points_eV": {"near k = (0.2, 0, −0.05)": 1.69, "zone-boundary point k = (0.5, 0, −0.5)": 1.88, "zone-boundary point k = (0.5, 0, 0)": 1.9}, "bowing_at_this_x_eV": 0.27, "end_members_gaps_in_this_structure_eV": {"HfS3": 1.97, "TiS3": 1.08}, "mixing_energy_meV_per_atom": 6.5, "interaction_parameter_eV_per_shared_site": 0.104, "formation_energy_eV_per_atom": -1.271, "density_g_per_cm3": 4.44, "volume_Å3_per_atom": 19.58, "volume_above_vegards_law_percent": 0.4, "mean_nearest_neighbour_distances_Å": {"Hf–S": 2.61, "Ti–S": 2.53}}, "structure": {"cell": {"a": 5.055, "b": 3.503, "c": 8.923, "beta": 97.44}, "sites": [[{"Hf": 0.5, "Ti": 0.5}, "2e", 0.2153, 0.25, 0.347], ["S", "2e", 0.0292, 0.25, 0.8242], ["S", "2e", 0.6232, 0.25, 0.8269], ["S", "2e", 0.7379, 0.25, 0.4483]], "relaxed_in": "r²SCAN+rVV10", "starting_structure": "one between the relaxed HfS3 and TiS3, both begun in the structure of HfS3, which is a calculated one from the Materials Project"}, "ground_state": {"method": "r²SCAN+rVV10", "program": "dft", "energy_above_hull_meV_per_atom": 7}, "notes_on_the_results": {"notes": ["The direct and indirect gaps are too close to tell which is the smaller.", "The structure is the supercell's average, in HfS3's symmetry, and the atoms lie up to 0.17 Å from its sites. A learned potential took the relaxation's first steps, and DFT finished it.", "Another structure of this formula, one from OQMD in space group Pm, lies 4 meV per atom above the crystal, which counts as a tie, and has nearly the same volume."]}, "run_times": {"this_property": ["r²SCAN+rVV10 single point, 2 runs (8 atoms): 5 s (40 k-points) and 16 s (60 k-points, spin-polarised) on 4 vCPUs.", "r²SCAN+rVV10 relaxation, 2 runs (8 atoms): 10 s (60 k-points, 7 steps) and 31 s (252 k-points, 4 steps) on 4 vCPUs (Intel Xeon).", "r²SCAN+rVV10 single point with band energies (8 atoms, 60 k-points, bands at 126 k-points): 14 s on 16 vCPUs (Intel Xeon).", "r²SCAN+rVV10 single point with band energies, 2 runs (8 atoms, 60 k-points): 8 s (bands at 32 k-points) and 17 s (bands at 11 k-points) on 4 vCPUs.", "r²SCAN+rVV10+SOC single point with band energies (8 atoms, 40 k-points, bands at 12 k-points): 23 s on 4 vCPUs (Intel Xeon Platinum 8488C).", "The learned potential PET-MAD, first guess at the structure, which DFT may not use (8 atoms): 10 s on 4 vCPUs (AMD EPYC).", "r²SCAN+rVV10 single point, 6 runs (8 atoms): from 4 s (80 k-points, light settings) to 7 s (80 k-points, spin-polarised, light settings) on 4 vCPUs (AMD EPYC), summing to 36 s.", "r²SCAN+rVV10 relaxation, 3 runs: from 10 s (8 atoms, 288 k-points, 3 steps) to 86 s (120 atoms, 2×2×2 k-mesh, 6 steps) on 16 vCPUs, summing to 1.8 min.", "r²SCAN+rVV10 single point with band energies, 2 runs: 3 s (8 atoms, 150 k-points, bands at 244 k-points) and 26 s (120 atoms, 1 k-point, bands at 5 k-points) on 16 vCPUs (AMD EPYC).", "r²SCAN+rVV10 single point with band energies, 4 runs (8 atoms): from 3 s (15 k-points, bands at 5 k-points) to 6 s (150 k-points, bands at 22 k-points) on 4 vCPUs (AMD EPYC), summing to 17 s.", "The learned potential PET-MAD, relaxations of the shaken end members, with the choice of their supercell (120 atoms): 51 s on 4 vCPUs (AMD EPYC).", "HSE06 single point with band energies, 4 runs (8 atoms, bands at 5 k-points): from 8 s (120 k-points) to 30 s (15 k-points) on 16 vCPUs, summing to 78 s.", "icet and the learned potential PET-MAD, search for a special quasirandom structure, and its relaxation to start DFT from (120 atoms): 55 s on 4 vCPUs (AMD EPYC).", "r²SCAN+rVV10+SOC single point with band energies, 2 runs (8 atoms, 15 k-points, bands at 5 k-points): 6 to 7 s each on 4 vCPUs (AMD EPYC).", "HSE06 single point with unfolded bands (120 atoms, 1 k-point, bands at 5 k-points): 56 min on 32 vCPUs (Intel Xeon).", "Together these used 31 vCPU-hours.", "Of these, the runs added for a random alloy's supercell (methods run: r²SCAN+rVV10, a learned potential, HSE06, r²SCAN+rVV10+SOC) used 31 vCPU-hours.", "A calculation may also rest on runs that weren't added for it.", "Its runs, timed or not, include those on its pure end members."]}}